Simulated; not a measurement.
{"formula": "BaMgPd2Ga2", "space_group": "P-3m1", "property": "optical response and colour of a metal", "method": {"name": "r²SCAN", "program": "dft", "known_error": "In our tests on 21 metals, its reflectance near 633 nm missed the measured one by 4 percentage points in the median, but by 19 to 28 in copper, TiN and AuAl₂, and in an earlier test by 38 in VN."}, "notes": ["The spectrum is that of independent particles, without local fields or spin–orbit coupling. The free electrons' damping isn't calculated, but taken as 0.1 eV. The transitions between bands are smeared by 0.1 eV, and their lifetimes, which would smooth peaks and dips, are left out.", "A reflectance is a flat surface's at normal incidence, and the colour is that of its mirror reflection in daylight. They and ε are means over polarisations. The film is free-standing and has that mean ε, and the sunlight is AM1.5G. The sphere is far smaller than the wavelength, and a value for a range is a mean over photon energy. The dip is the lowest clear local minimum from 390 to 750 nm, and its place is only rough.", "The lowest plasmon is taken as the first energy at which ε₁ rises through zero with an ε₂ under 2, or under 5 if that zero is sharp. The strongest peak of energy loss can lie far higher. Over 8 eV ε₁ often grazes zero, so the plasmon can be many eV wide, and another zero could have counted. Its energy hasn't been tested against measurement."], "values": {"unscreened_plasma_energy_of_free_electrons_eV": 4.84, "least_unscreened_plasma_energy_over_polarisations_eV": 1.96, "polarisation_of_plasmon_and_onset": "across c", "lowest_plasmon_eV": 11.06, "interband_onset_eV": null, "reflectance_percent": {"450 nm": 46, "550 nm": 65, "633 nm": 65, "650 nm": 64}, "permittivity_at_633_nm": {"ε1": -3.5, "ε2": 16}, "dip_in_reflectance": {"wavelength_nm": 390, "reflectance_percent": 31}, "interband_ε2": {"0.5 eV": 23, "0.75 eV": 27, "1 eV": 30, "1.25 eV": 20, "1.5 eV": 15, "2 eV": 16, "3 eV": 4.7, "5 eV": 5.7}, "plasmonic_quality_−ε1/ε2_at_633_nm": 0.22, "colour_CIELAB": {"L*": 84, "a*": -6, "b*": 16, "C*": 17}, "sunlight_absorbed_by_an_opaque_piece_percent": 38, "daylight_through_a_10_nm_film_percent": 32, "width_of_hyperbolic_range_eV": 0.0, "absorption_of_a_small_sphere_in_water_um2_per_um3": {"400 to 700 nm": 33, "700 to 1350 nm": 5.0}, "mean_interband_ε2_from_800_to_2500_nm": 24}, "structure": {"cell": {"a": 4.419, "c": 7.766}, "sites": [["Ba", "1a", 0, 0, 0], ["Mg", "1b", 0, 0, 0.5], ["Pd", "2d", "1/3", "2/3", 0.3656], ["Ga", "2d", "1/3", "2/3", 0.6959]], "relaxed_in": "r²SCAN", "starting_structure": "a calculated one from the Alexandria database"}, "ground_state": {"method": "r²SCAN", "program": "dft", "energy_above_hull_meV_per_atom": 0, "magnetic_order": "none"}, "notes_on_the_results": {"notes": ["The free electrons' plasma energy is 4.84 eV (5.8 across c and 2.0 along c). The plasmon is given for light polarised across c, where the crystal conducts best. That polarisation's ε₁ first rises through zero at 2.95 eV, but with an ε₂ of 4.6 that is too damped to count as a plasmon. With such a loss a zero counts only if its width is under a fifth of its energy, and this one's width is 1.71 eV. The lowest zero that is sharp, or has little loss, is the plasmon at 11.06 eV.", "Up to 8 eV, the mean ε₂ of the transitions between bands has local peaks of 37 at 0.9 eV and 7.3 at 4.5 eV. For light polarised across c, the ε₂ of the transitions between bands is already over 1 at 0.3 eV, the lowest energy that is looked at, so no onset is given. A clear window, in which it stays under 1 just above the plasmon, is looked for only where the plasmon lies under 5 eV.", "At 633 nm, by axis, ε is −11 + 9.7i across c and 11 + 28i along c. Depending on the polarisation, it reflects 70% across c and 55% along c, a contrast of 15 points.", "Between 0.5 and 5 eV, a small sphere of it in water absorbs with its most prominent peak at 2.70 eV, where its cross-section for each volume is 56 μm² per μm³ and ε is −2.3 + 3.9i for the polarisation that absorbs most. By 5 eV that cross-section has risen further, to 90. The sphere's plasmon needs ε₁ near −3.5 and a small ε₂.", "From 0.31 eV to 2.10 eV, ε₁ is negative for one polarisation and positive for another, and that is the widest of several such stretches. But to count as hyperbolic it has to be larger in size than ε₂ in both, and no such range is 0.05 eV wide. Within that stretch it comes nearest at 0.68 eV, where ε is −42 + 32i across c and 20 + 23i along c."]}, "run_times": {"this_property": ["r²SCAN single point with independent-particle optics (6 atoms, 576 k-points, 53 empty bands): 20 min on 4 vCPUs (AMD EPYC)."]}}